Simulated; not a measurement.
{"material": "amorphous Nb₀.₇Si₀.₃O₁.₄₃N₀.₆₁ on InP", "family": "amorphous insulators on silicon, germanium and other cubic channels", "design": {"channel": "InP", "host": "Nb", "guest": "Si", "share": 0.3, "nitrogen": 0.3}, "what": "band alignment of amorphous Nb₀.₇Si₀.₃O₁.₄₃N₀.₆₁ and InP(001), as the mean of 10 stacks", "method": "A stack is periodic, with two abrupt interfaces on InP(001), and has no native oxide, interlayer, hydrogen or fixed charge. Both of the channel's faces end in In. The insulator has just enough extra anions to take the electrons of the faces' cut bonds. The insulator was melted and quenched between the faces by the learned potential PET-MAD, with every mass set to 25 u, under restraints that keep the channel whole, its back bonds free of anions, the anions apart and the film unpolarised. Then r²SCAN relaxed it for up to about eight steps at one k-point, with the channel's inner planes held, and lined up the two sides by the potentials at their atoms. The insulator's edges are medians over 6 cells of the glass alone, which PET-MAD quenched and r²SCAN relaxed. They are from PBE0 with 1/ε∞ of exact exchange, in one snapshot of PET-MAD's zero-point and 300 K vibrations. The channel's edges are HSE06's at r²SCAN's lattice, with the valence edge raised as spin–orbit coupling raises r²SCAN's. The code is our DFT code, but for the channel's lattice and spin–orbit shift and the glass's ε∞, which are VASP's. The optical permittivity is from r²SCAN in VASP.", "check_against_measurements": {"summary": "This method failed its check, against internal photoemission from one group on 12 channels and photoemission from seven groups on silicon. Between channels, a change in the insulator's conduction edge over the channel's valence edge was 0.68 eV off (root mean square), where 0.5 was allowed and predicting no change gives 0.70. A change of insulator was 0.69 eV off for electrons, against 0.64, and 0.87 for holes, against 0.92. Without silica, both were about twice as far off as predicting no change. Against internal photoemission, the conduction edges of insulators other than silica lay 0.5 eV too low on silicon, on average, and 0.5 eV too high on germanium. Barriers for holes were 0.7 eV too high on average, and Al₂O₃'s and HfO₂'s on silicon 0.9 to 2.3 eV too high. Nine of the alloy channels weren't compared, SiGe among them. The channel's gap, which the barrier for electrons subtracts, is unchecked, as are the density, the permittivity and the bonds.", "properties": {}}, "caveats": ["The potential feels no long-range field, and it sets where the ions near the interface end up, and so the interface's dipole. Melting eight pairs again in r²SCAN moved their mean barriers by up to 0.7 eV, and the standard errors leave that out.", "A stack has a gap if r²SCAN gives it over 0.3 eV at its one k-point. The others are averaged in, and the mean is unsound if they are the majority.", "By our own rule, a cell is partly crystallised if its cations' strongest Bragg peak is over half a perfect crystal's. Glassy ones have 0.15 to 0.4 of it, and some lie between.", "The hybrid's gaps of these glasses can miss those of real films by about 2 eV either way. Silica's is 9.9 eV against a measured 8.9 (Afanas'ev and Stesmans, 2000)."], "percent_of_stacks_with_a_gap": 100.0, "channel_gap_ev": 1.329, "values": {"electron_barrier_ev": 1.338, "hole_barrier_ev": 1.461, "insulator_gap_ev": 4.128}, "standard_errors_of_sampling": {"electron_barrier_ev": 0.112, "hole_barrier_ev": 0.121, "insulator_gap_ev": 0.135}, "standard_deviation_between_stacks_ev": 0.262, "with_the_glass_edges_from": {"r2scan": {"electron_barrier_ev": 0.655, "hole_barrier_ev": 0.69}, "hse06": {"electron_barrier_ev": 0.864, "hole_barrier_ev": 1.232}, "dielectric_dependent_pbe0_at_rest": {"electron_barrier_ev": 1.19, "hole_barrier_ev": 1.517}}, "partly_crystallised_but_counted_with_the_rest": {"stacks": "0 of 10", "cells_of_the_glass": "0 of 6"}, "definitions": "The barrier for holes is the channel's valence edge less the insulator's, and that for electrons is the insulator's conduction edge less the channel's. By our own rule, the glass's valence edge passes over one filled level for every 20 anions, which in oxides usually puts it 0.2 to 0.7 eV under the highest, and with nitrogen can put it further. Its conduction edge passes over up to as many empty levels that are spread over fewer than ten atoms.", "run_times": ["r²SCAN and HSE06 on the channel's crystal in our DFT code (8 atoms): 28 s on 16 vCPUs (AMD EPYC).", "melt, quench and vibrations of the glass with PET-MAD, 6 runs (104 atoms): 1,892 to 3,090 s each on 4 vCPUs (AMD EPYC).", "r²SCAN relaxation of the glass in our DFT code, 6 runs (104 atoms): 329 to 1,751 s each on 16 vCPUs (AMD EPYC, Intel Xeon).", "levels of the glass in our DFT code, once with HSE06 and twice with dielectric-dependent PBE0, 6 runs (104 atoms): 271 to 624 s each on 16 vCPUs (Intel Xeon).", "melt and quench of the insulator on the channel with PET-MAD, 10 runs (251 atoms): 1,198 to 1,576 s each on 16 vCPUs (AMD EPYC).", "r²SCAN relaxation of the stack in our DFT code, 10 runs (251 atoms): 214 to 502 s each on 16 vCPUs (AMD EPYC, Intel Xeon)."]}